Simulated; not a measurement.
{"material": "amorphous SiO₂/largely crystalline HfO₂ with an oxide layer of 75% B and 25% Nb", "family": "dipole layers between amorphous silica and largely crystalline hafnia", "design": {"dopant": "Nb", "codopant": "B", "share": 75}, "added_cations_1e14_per_cm2": {"B": 5.44, "Nb": 1.81}, "method": "Learned potentials made this structure. NEP89 quenched the two films, and PET-MAD relaxed them, and then, with every mass set to 25 u, melted the middle of the stack at 5000 K, held it at 3200 K for 4.5 ps, cooled it to 1400 K in 9 ps and then to 100 K, and relaxed it. r²SCAN at 500 eV (PAW, Γ point, dipole correction) then relaxed it for up to 12 steps, towards 0.12 eV/Å. Atoms tagged 0 stayed where the potentials put them, and those tagged 2 moved as one body. The undoped stacks' and crystalline oxides' values were calculated beforehand in the DFT code, with the same PAW files. A threshold shift is the vacuum step of a blank, which is the same stack with a layer of HfO₂, less this stack's.", "check_against_measurements": "This method missed its check: for six elements, differences between mean shifts were 0.32 V off, where 0.25 was allowed and predicting no change gives 0.44. That supports a large change's direction, and not its size. The other quantities are unchecked. No measured shift was compared for B. No measured shift was compared for Nb.", "limits": "There is no silicon channel, gate metal or fixed charge, and the layer was put at the interface by hand. The potentials have no explicit long-range electrostatics. PET-MAD's energies favour large dipoles more than r²SCAN's do, so it probably exaggerates differences between layers. The slab's free faces can set its gap. The melt's height is fixed by an assumed volume for each oxide, which the added thickness mostly repeats.", "note": "This is one small glass. Its step scatters from glass to glass by 0.6 to 1.2 V, depending on the layer, so only the mean of many is a prediction. A state's shares are as the DFT code divides it among the atoms, and another division would give other shares.", "zero_of_the_shifts": "The blank only adds HfO₂ to HfO₂, which should shift nothing, yet its vacuum step lies 0.26 ± 0.05 V from that of the stack with no layer, for an unknown cause. So the zero of these shifts is unsure by about that much, and those from the blank were mostly more negative than the measured ones. This layer's mean shift is negative from the blank and positive from the stack with no layer, so the calculation doesn't show which way it moves a threshold.", "threshold_shift_of_all_cells_V": {"mean": -0.099, "standard_error": 0.079, "cells": 126, "mean_from_the_stack_with_no_layer": 0.168}, "r2SCAN": {"vacuum_step_hafnia_less_silica_eV": -0.841, "slab_gap_eV": 2.902, "highest_filled_state_shares": {"Si": 0.0, "O": 0.95, "Hf": 0.05, "B": 0.0, "Nb": 0.0}, "lowest_empty_state_shares": {"Si": 0.0, "O": 0.31, "Hf": 0.06, "B": 0.01, "Nb": 0.62}, "threshold_shift_V": -1.134, "largest_force_left_eV_per_angstrom": 0.119, "dopants": {"B": {"effective_coordination_number": 2.98, "oxygen_bond_angstrom": 1.367, "share_of_its_oxygens_on_Si": 0.53, "share_of_its_oxygens_on_Hf": 0.47}, "Nb": {"effective_coordination_number": 4.56, "oxygen_bond_angstrom": 1.938, "share_of_its_oxygens_on_Si": 0.2, "share_of_its_oxygens_on_Hf": 0.9}}, "Si_O_Si_bridges": 39, "oxygens_on_one_Si": 18, "O_O_bonds": 0}, "structure_from_the_learned_potentials": {"cell_angstrom": [10.5, 10.5, 29.0], "elements": "Si Si O O O Si O Si Si O O Si O O Si O O O O O O Si O O Si Si Si Si O O O Si O O O O Si O Si O O O O O Si O O O Si O O Si O Si O O Si O O O Si O Si O O O O O Si O Si O O O O Hf O Hf O Hf O O Hf O Hf Hf O O Hf O O O Hf O Hf O Hf O O O Hf O Hf O Hf Hf O Hf O O O O O O O O O O O O Hf O O O O Hf Hf O O Hf O O O Hf Hf Hf O Hf O O Hf O O O O B O O O B B Nb O B O O O Nb O B O O O B O O", "tags": "0110110001000111101101101011110110011101111111001001001110100000110001002121111122221222211212122111112211122121112121212212121212222122211122111111111111111111111111", "positions_angstrom": [[5.265, 9.789, 6.247], [7.548, 5.741, 9.285], [10.335, 5.57, 14.507], [4.364, 3.748, 6.652], [8.617, 5.161, 10.381], [2.392, 4.726, 13.522], [2.082, 4.79, 7.303], [4.171, 7.804, 8.261], [0.012, 1.104, 6.974], [4.299, 10.054, 11.678], [4.382, 6.175, 7.98], [0.307, 8.926, 5.983], [2.952, 1.602, 7.457], [0.302, 10.444, 14.254], [8.068, 9.061, 10.9], [8.475, 1.695, 13.78], [6.638, 5.847, 13.067], [5.263, 8.869, 7.625], [10.166, 3.031, 11.144], [8.478, 10.414, 11.727], [6.665, 4.502, 8.773], [5.081, 8.858, 10.966], [1.809, 2.932, 9.19], [0.81, 10.486, 6.086], [2.833, 7.109, 18.424], [8.231, 9.89, 6.22], [9.893, 9.058, 14.599], [6.718, 6.835, 11.838], [3.814, 4.514, 12.727], [1.345, 7.019, 19.064], [0.596, 0.721, 8.472], [2.141, 3.542, 16.526], [1.748, 2.001, 16.317], [3.448, 6.298, 5.612], [4.139, 8.991, 5.321], [6.533, 9.339, 10.378], [3.092, 0.577, 11.503], [8.055, 2.708, 9.686], [2.056, 1.378, 8.79], [2.426, 4.113, 15.025], [9.126, 8.522, 9.788], [7.581, 6.531, 15.56], [6.537, 6.563, 10.243], [3.517, 2.083, 11.87], [9.351, 3.771, 9.97], [5.66, 3.41, 10.948], [1.498, 8.148, 5.192], [10.365, 4.466, 8.779], [7.928, 0.253, 13.232], [6.758, 9.815, 5.561], [2.825, 8.132, 7.402], [6.43, 3.122, 9.542], [8.307, 6.558, 8.072], [2.994, 7.885, 5.795], [4.145, 8.156, 9.832], [2.714, 0.499, 9.937], [4.652, 3.21, 12.21], [8.932, 0.849, 6.611], [9.905, 9.063, 16.207], [9.318, 9.075, 5.294], [3.603, 5.219, 6.872], [0.397, 2.699, 6.864], [4.455, 2.186, 7.259], [5.073, 0.924, 6.422], [5.561, 2.656, 13.404], [1.916, 6.291, 13.609], [5.297, 2.321, 8.658], [10.45, 8.149, 7.401], [1.056, 3.74, 7.973], [5.398, 7.788, 12.169], [9.045, 8.014, 8.231], [8.076, 9.159, 7.653], [2.121, 5.645, 23.748], [0.545, 1.941, 13.057], [9.116, 5.645, 23.745], [5.894, 6.994, 14.604], [10.012, 6.563, 17.237], [3.737, 3.578, 19.584], [7.623, 8.664, 18.155], [5.175, 5.363, 17.259], [9.109, 2.836, 23.804], [2.115, 0.395, 23.754], [0.367, 1.687, 23.382], [0.371, 0.433, 21.799], [0.672, 0.67, 19.773], [9.123, 9.524, 22.285], [9.121, 0.396, 23.756], [0.366, 3.159, 21.996], [3.868, 6.935, 23.381], [2.209, 9.788, 15.958], [5.663, 4.377, 20.1], [5.618, 8.085, 23.808], [7.611, 5.249, 19.746], [5.614, 0.394, 23.741], [3.809, 0.022, 19.546], [7.376, 0.428, 21.798], [2.119, 4.272, 22.277], [3.762, 5.759, 18.705], [2.049, 9.78, 20.253], [8.762, 4.377, 17.922], [5.272, 1.865, 17.181], [6.713, 6.415, 18.331], [9.114, 4.27, 22.279], [7.354, 5.681, 21.799], [9.054, 5.362, 15.977], [0.587, 0.414, 16.5], [7.084, 1.005, 17.585], [5.611, 4.275, 22.281], [2.121, 2.837, 23.805], [5.659, 9.806, 20.131], [2.118, 8.087, 23.807], [3.605, 8.523, 18.663], [2.879, 7.188, 16.774], [4.872, 1.861, 19.245], [7.373, 8.405, 21.996], [8.072, 2.064, 19.5], [5.614, 5.643, 23.759], [9.127, 6.719, 19.584], [3.856, 0.426, 21.793], [8.004, 7.825, 11.964], [5.619, 9.516, 22.278], [5.611, 2.835, 23.805], [9.21, 1.28, 16.023], [3.869, 8.402, 21.988], [2.385, 1.697, 19.514], [3.863, 1.686, 23.375], [9.706, 8.212, 18.285], [3.865, 3.149, 21.98], [5.261, 1.332, 15.285], [7.368, 6.934, 23.383], [0.371, 8.405, 21.986], [0.373, 5.682, 21.794], [7.361, 3.155, 21.986], [0.276, 5.257, 19.149], [0.371, 6.939, 23.377], [2.12, 9.523, 22.279], [3.872, 5.678, 21.797], [7.373, 0.141, 19.55], [6.247, 3.686, 17.356], [9.168, 9.846, 19.999], [7.364, 1.689, 23.377], [9.123, 8.085, 23.808], [1.936, 4.306, 20.109], [9.281, 4.28, 20.253], [6.33, 0.398, 13.37], [8.741, 2.127, 15.038], [4.285, 0.066, 17.497], [4.554, 8.56, 14.822], [3.646, 3.522, 17.372], [0.624, 6.556, 14.013], [0.519, 3.03, 12.212], [3.732, 8.922, 16.44], [0.123, 7.838, 13.881], [6.695, 7.714, 17.782], [4.862, 5.584, 15.367], [0.571, 9.841, 18.224], [10.27, 1.76, 18.189], [8.552, 2.446, 17.741], [8.4, 9.467, 14.121], [0.912, 0.655, 13.203], [5.668, 7.783, 16.891], [1.088, 4.367, 17.432], [8.488, 3.365, 15.555], [5.7, 1.452, 14.026], [1.287, 4.086, 12.507], [1.862, 0.066, 12.439]]}, "structure_after_r2SCAN": {"cell_angstrom": [10.5, 10.5, 29.0], "elements": "Si Si O O O Si O Si Si O O Si O O Si O O O O O O Si O O Si Si Si Si O O O Si O O O O Si O Si O O O O O Si O O O Si O O Si O Si O O Si O O O Si O Si O O O O O Si O Si O O O O Hf O Hf O Hf O O Hf O Hf Hf O O Hf O O O Hf O Hf O Hf O O O Hf O Hf O Hf Hf O Hf O O O O O O O O O O O O Hf O O O O Hf Hf O O Hf O O O Hf Hf Hf O Hf O O Hf O O O O B O O O B B Nb O B O O O Nb O B O O O B O O", "tags": "0110110001000111101101101011110110011101111111001001001110100000110001002121111122221222211212122111112211122121112121212212121212222122211122111111111111111111111111", "positions_angstrom": [[5.265, 9.789, 6.247], [7.562, 5.734, 9.297], [10.732, 5.533, 14.571], [4.364, 3.748, 6.652], [8.632, 5.157, 10.388], [2.678, 4.546, 13.639], [2.082, 4.79, 7.303], [4.171, 7.804, 8.261], [0.012, 1.104, 6.974], [4.598, 10.251, 11.465], [4.382, 6.175, 7.98], [0.307, 8.926, 5.983], [2.952, 1.602, 7.457], [0.66, 10.343, 14.299], [8.209, 9.018, 10.902], [8.742, 1.451, 13.909], [6.695, 5.878, 13.075], [5.263, 8.869, 7.625], [10.277, 3.175, 11.21], [8.742, 10.296, 11.764], [6.665, 4.502, 8.773], [5.235, 8.918, 10.86], [1.812, 2.929, 9.189], [0.81, 10.486, 6.086], [3.377, 6.788, 18.492], [8.231, 9.89, 6.22], [10.308, 8.916, 14.627], [6.704, 6.888, 11.854], [4.076, 4.345, 12.82], [1.941, 6.687, 19.232], [0.596, 0.721, 8.472], [2.672, 3.278, 16.635], [2.225, 1.757, 16.381], [3.448, 6.298, 5.612], [4.139, 8.991, 5.321], [6.718, 9.337, 10.296], [3.241, 0.569, 11.409], [8.137, 2.71, 9.653], [2.056, 1.378, 8.79], [2.809, 3.938, 15.148], [9.239, 8.469, 9.78], [8.051, 6.153, 15.74], [6.555, 6.546, 10.26], [3.545, 2.118, 11.692], [9.403, 3.787, 10.003], [5.832, 3.315, 10.976], [1.498, 8.148, 5.192], [10.365, 4.466, 8.779], [8.238, 0.027, 13.303], [6.758, 9.815, 5.561], [2.825, 8.132, 7.402], [6.496, 3.096, 9.515], [8.307, 6.558, 8.072], [2.994, 7.885, 5.795], [4.203, 8.214, 9.809], [2.675, 0.442, 9.913], [4.792, 3.036, 12.188], [8.932, 0.849, 6.611], [10.368, 8.852, 16.234], [9.318, 9.075, 5.294], [3.603, 5.219, 6.872], [0.397, 2.699, 6.864], [4.455, 2.186, 7.259], [5.073, 0.924, 6.422], [5.59, 2.242, 13.319], [2.323, 6.142, 13.681], [5.297, 2.321, 8.658], [10.45, 8.149, 7.401], [1.056, 3.74, 7.973], [5.425, 7.874, 12.074], [9.045, 8.014, 8.231], [8.076, 9.159, 7.653], [2.707, 5.249, 23.825], [0.673, 1.717, 12.847], [9.702, 5.249, 23.822], [6.352, 6.703, 14.865], [10.588, 6.302, 17.338], [4.316, 3.171, 19.68], [8.17, 8.336, 18.263], [5.806, 4.93, 17.422], [9.696, 2.439, 23.881], [2.701, -0.002, 23.831], [0.953, 1.29, 23.459], [0.957, 0.037, 21.875], [1.234, 0.302, 19.849], [9.709, 9.128, 22.362], [9.707, -0.0, 23.833], [0.953, 2.763, 22.073], [4.454, 6.538, 23.457], [2.681, 9.57, 15.984], [6.226, 4.018, 20.121], [6.204, 7.688, 23.884], [8.231, 4.952, 19.83], [6.2, -0.002, 23.818], [4.372, -0.354, 19.635], [7.962, 0.031, 21.875], [2.705, 3.876, 22.354], [4.32, 5.449, 18.714], [2.61, 9.411, 20.325], [9.265, 4.069, 18.013], [5.819, 1.471, 17.256], [7.259, 6.105, 18.453], [9.7, 3.874, 22.355], [7.94, 5.285, 21.875], [9.616, 5.096, 16.099], [1.055, 0.176, 16.578], [7.609, 0.603, 17.681], [6.197, 3.878, 22.358], [2.707, 2.44, 23.882], [6.229, 9.424, 20.206], [2.704, 7.691, 23.883], [4.166, 8.194, 18.718], [3.248, 6.959, 16.858], [5.44, 1.481, 19.337], [7.959, 8.009, 22.072], [8.573, 1.721, 19.593], [6.2, 5.246, 23.836], [9.708, 6.394, 19.693], [4.442, 0.029, 21.87], [8.049, 7.802, 11.968], [6.205, 9.12, 22.354], [6.197, 2.439, 23.882], [9.656, 1.083, 16.109], [4.455, 8.005, 22.064], [2.942, 1.342, 19.605], [4.449, 1.289, 23.451], [10.262, 7.914, 18.368], [4.451, 2.753, 22.056], [5.748, 1.118, 15.342], [7.954, 6.538, 23.459], [0.957, 8.009, 22.062], [0.959, 5.286, 21.87], [7.947, 2.759, 22.063], [0.91, 4.938, 19.354], [0.957, 6.542, 23.453], [2.706, 9.126, 22.356], [4.459, 5.282, 21.873], [7.933, -0.244, 19.624], [6.895, 3.227, 17.42], [9.748, 9.491, 20.081], [7.95, 1.292, 23.453], [9.709, 7.688, 23.885], [2.537, 3.944, 20.22], [9.871, 3.918, 20.331], [6.638, 0.1, 13.397], [9.185, 1.916, 15.102], [4.757, -0.251, 17.567], [5.03, 8.251, 14.937], [4.208, 3.165, 17.453], [1.044, 6.476, 14.044], [0.672, 2.951, 12.231], [4.149, 8.638, 16.52], [0.569, 7.756, 13.84], [7.219, 7.4, 17.896], [5.368, 5.229, 15.59], [1.135, 9.518, 18.266], [10.753, 1.401, 18.288], [9.016, 2.142, 17.856], [8.795, 9.26, 14.17], [1.19, 0.522, 13.183], [6.192, 7.507, 17.018], [1.666, 4.086, 17.606], [9.1, 3.2, 15.505], [5.971, 1.145, 14.018], [1.497, 3.905, 12.706], [2.211, -0.05, 12.504]]}, "run_times": ["melt and quench of 2 cells with the learned potential PET-MAD, 64 runs (166 atoms): 2,622 to 7,358 s each on 4 vCPUs (AMD EPYC, Intel Xeon).", "r²SCAN relaxation, 128 runs (166 atoms): 108 to 1,376 s each on 16 vCPUs (AMD EPYC, Intel Xeon).", "HSE06 single point, 4 runs (166 atoms): 600 to 848 s each on 16 vCPUs (AMD EPYC, Intel Xeon)."]}